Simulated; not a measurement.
{"formula": "Dy3Os", "space_group": "Pnma", "property": "relaxed structure and formation energy", "method": {"name": "r²SCAN", "program": "our DFT code", "known_error": "On compounds of trivalent lanthanides with 4f in the core in our tests, it missed measured volumes by 1.5% and five formation enthalpies by 0.1 eV per atom on average. Its competing phases and elements may have used one too. Put on one zero, their energies agreed within 0.13 meV per atom in nine of ten, but about one magnetic run in fifty ended in another state."}, "notes": ["A learned potential took the relaxation's first steps, and DFT finished it. No distortion of lower symmetry was looked for, except any that an order of spins or orbitals brings, so the crystal may be unstable against one.", "The values with spin–orbit coupling rest on a further run, with no atom moved. All the others leave it out. In our tests on six compounds, our DFT code and VASP differed by 0.01 eV per atom on average in the coupling's effect on the formation energy. The coupling's change in the states at the Fermi level is from a coarse mesh of k-points, which in our tests left it up to 0.06 per eV per atom off.", "The hull is built from a list of measured and predicted phases of these elements, in the same method. Most of those were relaxed by a learned potential and then loosely by DFT, which in a few left the potential's cell as it was.", "The states at the Fermi level are averaged over about 0.1 eV.", "A label such as Dy1 counts that element's sites, in the structure's order.", "Our list of phases has no other structure of this formula, so none was compared.", "Dy is calculated as trivalent, with its 4f electrons held in the core, so their moment and levels are left out. Its PAW file is pslibrary's, regenerated with an added f projector that was set by agreement with VASP.", "Its values with spin–orbit coupling are our DFT code's without it, plus the changes that VASP finds in r²SCAN, since our DFT code can't add it with our PAW files that hold 4f electrons in the core."], "values": {"formation_energy_eV_per_atom": -0.285, "energy_above_hull_meV_per_atom": 0, "band_gap_eV": 0.0, "states_at_fermi_level_per_eV_per_atom": null, "unenhanced_sommerfeld_coefficient_mJ_per_K2_per_mol_of_atoms": null, "density_g_per_cm3": 10.73, "volume_Å3_per_atom": 26.21, "magnetic_order_without_4f_moments": null, "formation_energy_with_spin_orbit_eV_per_atom": -0.298, "band_gap_with_spin_orbit_eV": 0.0, "states_at_fermi_level_with_spin_orbit_per_eV_per_atom": null, "dimensions_of_bonding": 3, "is_polar": false, "nearest_neighbours_Å": {"Dy–Os": 2.72}, "neighbours": {"Dy1": "2 Os at 2.72 and 2.82 Å (137° apart) and 8 Dy (4 at 3.49, 2 at 3.53 and 2 at 3.70 Å)", "Dy2": "3 Os (1 at 2.84, 1 at 2.95 and 1 at 3.14 Å) and 10 Dy at 3.36 to 3.81 Å", "Os": "8 Dy at 2.72 to 3.14 Å"}, "lowest_mixture_of_other_formulas": [{"formula": "Dy5Os2", "space_group": "C2/c", "share_of_atoms": 0.875, "formation_energy_eV_per_atom": -0.303, "structure_is_by_analogy": true}, {"formula": "Dy", "share_of_atoms": 0.125}], "energy_above_that_mixture_meV_per_atom": -20}, "structure": {"cell": {"a": 7.348, "b": 9.024, "c": 6.325}, "sites": [["Dy", "4c", 0.0423, 0.25, 0.129], ["Dy", "8d", 0.1739, 0.0637, 0.6696], ["Os", "4c", 0.3845, 0.25, 0.9639]], "relaxed_in": "r²SCAN", "before_relaxation": {"source": "a calculated one from the Materials Project", "space_group": "Pnma", "cell": {"a": 7.362, "b": 9.023, "c": 6.331}, "sites": [["Dy", "4c", 0.0417, 0.25, 0.1281], ["Dy", "8d", 0.1733, 0.0635, 0.6696], ["Os", "4c", 0.3842, 0.25, 0.9645]]}}, "notes_on_the_results": {"notes": ["The formation energy is relative to hcp Dy (with weak ferromagnetic 5d moments in r²SCAN; another order or stacking of that metal may lie slightly lower) and hcp Os.", "The relaxed crystal is itself among the listed phases, one from the Materials Project, and the Materials Project or the COD lists a sample in its space group.", "Formation energies here have false steps from one lanthanide to the next. The energy above the hull mostly cancels these steps. These calculations overstate the lanthanides' contraction. In our r²SCAN tests against measured cells, insulators' volumes were typically 2% too large with Pr or Nd and 1 to 2% too small with Dy to Tm, against 0.5% too large with Y, La or Lu.", "No lower state came from starting with parallel spins.", "In r²SCAN the crystal came out without moments, but a metal with much Dy can have a lower state with weak 5d moments, as the element has. Its formation energy, and any height above the hull, would then be slightly too high."]}, "run_times": {"relaxation_and_ground_state": ["The learned potential PET-OMat, first guess at the structure, which DFT may not use (16 atoms): 7 s on 4 vCPUs (Intel Xeon).", "Our DFT code, r²SCAN single point, 2 runs (16 atoms): 22 s (72 k-points, light settings) and 36 s (24 k-points, spin-polarised) on 4 vCPUs (AMD EPYC).", "Our DFT code, r²SCAN single point, 3 runs (16 atoms): from 15 s (72 k-points, spin-polarised, light settings) to 18 s (240 k-points) on 16 vCPUs (AMD EPYC), summing to 49 s.", "Our DFT code, r²SCAN relaxation (16 atoms, 96 k-points, 6 steps): 20 s on 16 vCPUs (AMD EPYC).", "Our DFT code, r²SCAN single point with band energies (16 atoms, 120 k-points, bands at 135 k-points): 27 s on 16 vCPUs (AMD EPYC)."]}}